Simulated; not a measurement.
{"formula": "ZrTi2Ni2Pd2As4", "space_group": "Pm", "property": "plasma frequency and Fermi velocity", "method": {"name": "r²SCAN", "program": "The DFT code and BoltzTraP2 26.3.1", "known_error": "In our tests on 28 metals, its plasma frequencies missed the measured ones by 13% in the median and were mostly too high, most of all in the magnets Fe and FeSn, at 1.7 and 2.6 times the measured."}, "notes": ["BoltzTraP2 interpolated the bands from 819 irreducible k-points. The sums over the Fermi surface are at 300 K, without spin–orbit coupling. The plasma frequency is Drude's, unscreened. All electrons are taken to have one mean free path λ, which isn't calculated. Correlations that make electrons heavier are left out."], "values": {"plasma_frequency_eV": 1.25, "rms_fermi_velocity_1e5_m_per_s": 2.33, "resistivity_times_mean_free_path_1e-16_ohm_m2": 79.1, "lowest_plasma_frequency_eV": 1.16, "highest_plasma_frequency_eV": 1.39, "resistivity_times_mean_free_path_along_best_axis_1e-16_ohm_m2": 63.4, "resistivity_times_mean_free_path_along_worst_axis_1e-16_ohm_m2": 98.5}, "structure": {"cell": {"a": 6.371, "b": 3.783, "c": 7.387, "beta": 91.23}, "sites": [["Zr", "1a", 0, 0, 0], ["Ti", "1a", 0.4976, 0, 0.1418], ["Ti", "1b", 0.5599, 0.5, 0.5022], ["Ni", "1a", 0.8919, 0, 0.3705], ["Ni", "1b", 0.1723, 0.5, 0.2664], ["Pd", "1a", 0.3977, 0, 0.7497], ["Pd", "1b", 0.6822, 0.5, 0.8789], ["As", "1a", 0.2707, 0, 0.4318], ["As", "1a", 0.8085, 0, 0.672], ["As", "1b", 0.2882, 0.5, 0.96], ["As", "1b", 0.7862, 0.5, 0.2123]], "relaxed_in": "r²SCAN", "starting_structure": "a calculated one from the Open Quantum Materials Database"}, "ground_state": {"method": "r²SCAN", "program": "dft", "energy_above_hull_meV_per_atom": 37, "magnetic_order": "none"}, "notes_on_the_results": {"notes": ["The plasma frequency is 1.39 eV at 12° from [101], 1.18 along b and 1.16 at 3° from [10−1], with a root mean square of 1.25. On their own k-mesh, these sums have 0.18 states per eV and atom at the Fermi level.", "The resistivity times λ is 63.4 × 10⁻¹⁶ Ω m² at 10° from [101], 83.4 along b and 98.5 at 2° from [10−1], with a harmonic mean of 79.1."]}, "run_times": {"this_property": ["r²SCAN single point with band energies, 5 runs (11 atoms, 252 k-points): from 40 s (bands at 124 k-points) to 63 s (bands at 819 k-points) on 16 vCPUs (Intel Xeon), summing to 4.3 min.", "BoltzTraP2, band interpolation and Boltzmann transport, 3 runs (11 atoms, 4 bands): from 2 s (124 irreducible k-points) to 4 s (819 irreducible k-points) on 4 vCPUs (Intel Xeon), summing to 9 s.", "Together these used 70 vCPU-minutes."]}}